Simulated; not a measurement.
{"formula": "Ge3N4", "space_group": "Fd-3m", "property": "point defect", "of": {"defect": "N on Ge's site", "site": ["Ge", "8a", 0.125, 0.125, 0.125]}, "method": {"name": "HSE06 supercell at one k-point, with the atoms held where r²SCAN left them after a search in PBEsol, and corrected for its size", "program": "VASP 6.6.1, with our DFT code for the band gap and the permittivities, and pydefect 0.10.1 for the correction", "known_error": "This sort of defect wasn't checked systematically, but donors' levels deeper than 0.1 eV were 0.3 eV from measured ones on average, and anion vacancies' 0.5 eV."}, "notes": ["Only the nearest neighbours are listed, so longer bonds may be left out.", "The remaining notes are on the crystal's structure and ground state.", "The gap in r²SCAN is typically 20 to 30% too narrow, by our tests."], "caution": "Some of these results are doubtful; see the notes after them.", "structure": {"origin_choice": 2, "cell": {"a": 8.215}, "sites": [["Ge", "8a", 0.125, 0.125, 0.125], ["Ge", "16d", 0.5, 0.5, 0.5], ["N", "32e", 0.2581, 0.2581, 0.2581]], "relaxed_in": "r²SCAN", "starting_structure": "a calculated one from the Materials Project"}, "values": {"host_band_gap_eV": 3.44, "stable_charges": [1, -1, -2], "further_charges_may_be_stable": true, "transition_levels": [{"charges": "+1/-1", "above_valence_band_eV": 2.05, "below_conduction_band_eV": 1.39}, {"charges": "-1/-2", "above_valence_band_eV": 3.4, "below_conduction_band_eV": 0.04}]}, "ground_state": {"method": "r²SCAN", "program": "our DFT code", "energy_above_hull_meV_per_atom": 108, "magnetic_order": "none"}, "notes_on_the_results": {"notes": ["Charges from +1 to −3 were calculated, in a supercell of 84 atoms whose images lie 10.1 Å apart. There, at one mean-value k-point, away from Γ, VASP relaxed 16 defect structures with PBEsol, and then, with r²SCAN, the best at each charge that the defect held. A relaxation stops, often at its first step in the second functional, once it is predicted to gain under 4 meV more in the first or 8 meV in the second, and that gain is counted. One that runs out of steps may have up to 50 meV left. The size correction (after Kumagai and Oba) uses a static permittivity of 14.8. Of two sites it is on the one that is lowest at a charge of +1, by 0.11 eV in PBEsol. Its other charges were started only there, and on another site its levels may differ.", "VASP then ran HSE06 on five of the defect's structures and on the perfect cell, with the atoms held. Those are the states that were stable in r²SCAN or might become so, and the hybrid hasn't tested any other charge. The valence-band top is the perfect cell's highest level, moved by r²SCAN's step from its k-point to the true top, and the gap of 3.4 eV is HSE06's by our DFT code.", "As the Fermi level rises through the gap, the defect's charge seems to go from +1 to −1, then −2. (+1/−1) lies 2.05 eV above the valence-band top and 1.39 eV below the conduction-band bottom. It takes more than one electron at once (negative U), and there the charge 0 lies 0.24 eV higher. (−1/−2) lies 3.40 eV above the valence-band top and 0.04 eV below the conduction-band bottom.", "Counting from the valence-band top, the study from r²SCAN's energies, in the same gap, has (+1/−1) at 1.97 eV.", "At a charge of +1, it has 2 N at 1.18 Å, where Ge had 4 N at 1.89 Å (of which 2 N are now 2.55 Å away), and lies 0.8 Å off the site. At a charge of −1, it has 1 N at 1.17 Å, where Ge had 4 N at 1.89 Å (of which 3 N are now 2.25 to 2.28 Å away), and lies 0.5 Å off the site. At a charge of −2, with one unpaired electron and 63% of the atoms' spin on one N, it has 2 N at 1.46 Å, where Ge had 4 N at 1.89 Å (of which 2 N are now 2.32 to 3.05 Å away), and lies 1.1 Å off the site.", "At a charge of −1, HSE06 leaves a force of 2.3 eV/Å, net of any in the perfect cell, on an atom, so that state might gain up to some tenths of an eV by relaxing.", "That near the conduction-band bottom, and at so high a charge, (−1/−2) may not lie in the gap at all, given the error of the correction for the cell's size.", "The study in r²SCAN has these doubts, which the hybrid hasn't tested. A separate search, for the crystal's doping limits, found this defect lower, with a formation energy at the valence-band top of 3.67 eV at a charge of +3, 4.33 eV at +2, 8.99 eV at −1 and 12.10 eV at −2, though perhaps on another site. So a stable charge or a level may be missing or wrong here.", "HSE06 often makes so wide a gap too narrow, by a few tenths of an eV or, in the widest, by over 2 eV, so levels may lie further from one edge or both than is given, and one just inside the true gap may be missed.", "The remaining notes are on the crystal's structure and ground state.", "The crystal lies 108 meV per atom above another structure of this formula, one from the Materials Project in space group P31c."]}, "run_times": {"this_property": ["Our DFT code, r²SCAN single point (14 atoms, 4×4×4 k-mesh): 5 s on 4 vCPUs (AMD EPYC).", "Our DFT code, HSE06 single point with band energies (14 atoms, 4×4×4 k-mesh, bands at 1 k-point): 16 s on 16 vCPUs (AMD EPYC).", "Our DFT code, r²SCAN single point with band energies (14 atoms, 5×5×5 k-mesh, bands at 4 k-points): 6 s on 4 vCPUs (AMD EPYC).", "Our DFT code, r²SCAN DFPT Γ-point phonons, permittivity and Born charges with their ground state (14 atoms, 5×5×5 k-mesh, further k-points of its own for the field's response): 42 s on 4 vCPUs (AMD EPYC 9R45).", "pydefect, finite-size charge corrections, 21 runs: 2 to 4 s each on 4 vCPUs, summing to 51 s.", "Its runs, timed or not, include those on the perfect crystal, and the semilocal search for the defect's structures."]}}